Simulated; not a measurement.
{"formula": "CaBPO5", "space_group": "P3_121", "property": "surface energy and band edges", "of": {"face": "(1 1 -2 0)", "terminations": ["2 O, with 2 O at 0.77 Å and 2 O at 0.94 Å beneath it as cut", "2 B, with 4 O at 0.14 Å beneath it as cut"]}, "method": {"name": "r²SCAN on a slab", "program": "dft"}, "notes": ["The cut breaks 13.0 Ca–O (2.32 to 2.73 Å) and 2.6 B–O (1.52 Å) bonds per nm², for the two new faces together.", "The slab's two sides differ, so its energy and stress are their means, and any pair of numbers is in the order of the terminations.", "The slab is bare and stoichiometric. A learned potential (PET-OMat) chose its cut.", "The remaining notes are on the crystal's structure and ground state.", "The gap in r²SCAN is typically 20 to 30% too narrow, by our tests."], "caution": "Some of these results are doubtful; see the notes after them.", "structure": {"cell": {"a": 6.623, "c": 6.723}, "sites": [["Ca", "3a", 0.3982, 0, "1/3"], ["B", "3a", 0.8977, 0, "1/3"], ["P", "3b", 0.4186, 0, "5/6"], ["O", "3b", 0.9521, 0, "5/6"], ["O", "6c", 0.1368, 0.6033, 0.3193], ["O", "6c", 0.158, 0.3502, 0.0403]], "relaxed_in": "r²SCAN", "starting_structure": "a calculated one from the Materials Project", "slab": {"atoms": 144, "thickness_A": 19.9, "surface_cell": {"a": 6.72, "b": 11.47, "gamma": 90.0}}}, "values": {"mean_surface_energy_J_per_m2": null, "ionisation_energy_eV": null, "electron_affinity_eV": null}, "ground_state": {"method": "r²SCAN", "program": "dft", "energy_above_hull_meV_per_atom": 0, "magnetic_order": "none"}, "notes_on_the_results": {"notes": ["As cut, the slab has an electric field inside, from a polar cut or from charge that passes between its sides, and it wasn't relaxed. Another termination of this face needn't have one. Such a field tilts a slab's levels, and makes its energy depend on its thickness. So its figures are unreliable, and none is given as a value."], "on_the_method": {"known_error": "None applies, since it gives no value."}}, "run_times": {"this_property": ["The learned potential PET-OMat, first guess at the structure, which DFT may not use (24 atoms): 8 s on 4 vCPUs (Intel Xeon).", "The learned potential PET-OMat, screening and relaxations of candidate slabs, 5 runs (at most 128 atoms): from 3.3 min (1 face) to 23 min (12 faces) on 16 vCPUs, summing to 40 min.", "r²SCAN relaxation in a fixed cell, 4 runs (cell with vacuum, 8 steps): from 26 s (48 atoms, 9 k-points) to 2.1 min (144 atoms, 6 k-points) on 16 vCPUs (AMD EPYC), summing to 4.6 min.", "r²SCAN single point, 14 runs: from 14 s (96 atoms, 2 k-points, cell with vacuum) to 18 min (192 atoms, 36 k-points, cell with vacuum) on 16 vCPUs (AMD EPYC), summing to 42 min.", "r²SCAN single point, 6 runs: from 16 s (24 atoms, 48 k-points) to 31 s (24 atoms, 72 k-points) on 4 vCPUs (AMD EPYC), summing to 2.5 min.", "r²SCAN single point with band energies, 2 runs (cell with vacuum): 71 s (72 atoms, 12 k-points, bands at 16 k-points) and 4.4 min (144 atoms, 8 k-points, bands at 14 k-points) on 16 vCPUs (AMD EPYC).", "r²SCAN single point with band energies, 2 runs (24 atoms, bands at 1 k-point): 10 s (3×3×3 k-mesh) and 10 s (36 k-points) on 4 vCPUs (AMD EPYC).", "HSE06 single point (24 atoms, 3×3×3 k-mesh): 14 s on 16 vCPUs (AMD EPYC).", "HSE06 single point, 2 runs (cell with vacuum): 6.3 min (48 atoms, 4 k-points) and 58 min (96 atoms, 2 k-points) on 16 vCPUs (AMD EPYC).", "Together these used 42 vCPU-hours.", "These runs were for 5 cuts of its faces together."]}}